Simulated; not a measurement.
{"formula": "InCrTe3", "space_group": "P2_1/m", "property": "orbital make-up of the electronic states", "method": {"name": "r²SCAN+rVV10, with Löwdin's projections of the states", "program": "our DFT code", "known_error": "In our tests on 61 crystals, our DFT code and VASP agreed within 0.05 eV on a centre and 1 point on a share nine times in ten, but another choice of orbitals often changes a share by 10 to 60% of itself, and typically moves a centre by 0.1 eV, or by 0.3 for an early metal's d and 0.7 for a metal's p."}, "notes": ["Our DFT code projects the states on free atoms' orbitals, made orthogonal by Löwdin's method, and our own script averages over energy, so counts and shares are approximate.", "A shell's centre is the mean energy of the middle 80% of its filled states, over all its element's atoms, and its marks are the means around their 10% and 90% points. Its count includes its share of the bonds, so a formally empty shell has one too.", "Energies are from the Fermi level, and states are counted down to −17 eV. A shell may have gaps between its marks, so its centre is a mean and needn't be a level. Weight in a distant band can pull a mark far out, and the centre too.", "Densities of states are of both spins, and are converged to about 5%, except beside narrow peaks and in dips. Those at the Fermi level are averaged over about 0.1 eV, so beside a steep edge they take in its tail.", "The rest of the states lies in shells that aren't named, such as most elements' outer s, or in no orbital, as between the atoms. Most metals' empty p shells aren't projected on, so their neighbours' counts and shares take in part of that weight.", "These states are calculated without spin–orbit coupling, which would split In 5p and Te 5p.", "The remaining notes are on the crystal's structure and ground state.", "r²SCAN+rVV10 can give a metal moments that are too large, or that the real one lacks, and can choose the wrong order."], "values": {"filled_shells": {"In 5s": {"electrons_per_atom": 1.2, "centre_eV": -5.88, "lower_mark_eV": -10.9, "upper_mark_eV": -2.5}, "In 5p": {"electrons_per_atom": 1.7, "centre_eV": null, "lower_mark_eV": null, "upper_mark_eV": -1.4}, "Cr 3d": {"electrons_per_atom": 4.8, "centre_eV": -2.23, "lower_mark_eV": -4.0, "upper_mark_eV": -1.3}, "Te 5s": {"electrons_per_atom": 1.8, "centre_eV": -11.16, "lower_mark_eV": -12.1, "upper_mark_eV": -7.8}, "Te 5p": {"electrons_per_atom": 4.4, "centre_eV": -2.65, "lower_mark_eV": -5.0, "upper_mark_eV": -0.9}}, "states_at_the_fermi_level_per_eV_per_atom": 0.16, "mean_states_per_eV_per_atom_in_ranges_from_the_fermi_level": {"−1.5 to 0 eV": 0.55, "−0.3 to 0 eV": 0.17, "0 to 0.3 eV": 0.26, "0 to 1.5 eV": 0.38}, "shares_at_the_fermi_level_percent": {"Te 5p": 56, "In 5s": 17, "Cr 3d": 13, "In 5p": 8, "Te 5s": 1, "the rest": 5}, "states_at_the_fermi_level_per_eV_per_atom_of_its_element": {"In 5s": 0.13, "In 5p": 0.063, "Cr 3d": 0.1, "Te 5s": 0.003, "Te 5p": 0.15}}, "structure": {"cell": {"a": 7.299, "b": 4.098, "c": 9.754, "beta": 90.71}, "sites": [["In", "2e", 0.0962, 0.25, 0.2737], ["Cr", "2e", 0.4176, 0.25, 0.6647], ["Te", "2e", 0.1222, 0.25, 0.8379], ["Te", "2e", 0.4525, 0.25, 0.1736], ["Te", "2e", 0.7254, 0.25, 0.502]], "relaxed_in": "r²SCAN+rVV10", "starting_structure": "a calculated one from the Alexandria database"}, "ground_state": {"method": "r²SCAN+rVV10", "program": "our DFT code", "energy_above_hull_meV_per_atom": 66, "magnetic_order": "antiferromagnetic"}, "notes_on_the_results": {"notes": ["Part of In 5p lies far down, among the s bands, which pull its lower mark down to −11.5 eV, and can pull its centre too, which comes out at −5.22 eV, so neither is given as a value.", "Within 1.5 eV of the Fermi level the density of states, per eV and atom and averaged over about 0.1 eV, is highest (1.20) at the lower end of that range. Within 1.5 eV of the Fermi level it is lowest (0.15) at −0.05 eV.", "The remaining notes are on the crystal's structure and ground state.", "Spin–orbit coupling takes the ground state's density of states at the Fermi level from 0.16 to 0.23 per eV per atom."]}, "run_times": {"this_property": ["Our DFT code, r²SCAN+rVV10 single point with density of states (20 atoms, 108 k-points, 560-point k-mesh for the density of states, spin-polarised): 3.3 min on 16 vCPUs (AMD EPYC)."]}}